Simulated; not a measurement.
{"formula": "CsMn(CN)3", "space_group": "Fm-3m", "property": "a calculation that gave no result", "of": {"calculation": "small strains"}, "method": {"name": "small strains, for the crystal as relaxed in r²SCAN", "program": "The DFT code for the ground state"}, "notes": ["The remaining notes are on the crystal's structure and ground state.", "Without a U, r²SCAN can turn an insulating salt or complex with moments into a metal.", "r²SCAN can give a metal moments that are too large, or that the real one lacks, and can choose the wrong order."], "caution": "The crystal's structure or ground state is in some doubt; see the notes after the results.", "structure": {"cell": {"a": 10.053}, "sites": [["Cs", "8c", 0.25, 0.25, 0.25], ["Mn", "4a", 0, 0, 0], ["Mn", "4b", 0.5, 0.5, 0.5], ["C", "24e", 0.1902, 0, 0], ["N", "24e", 0.3071, 0, 0]], "relaxed_in": "r²SCAN", "starting_structure": "a measured one from the Crystallography Open Database"}, "ground_state": {"method": "r²SCAN", "program": "dft", "energy_above_hull_meV_per_atom": 95, "magnetic_order": "ferromagnetic"}, "notes_on_the_results": {"notes": ["A strained cell's electrons did not reach self-consistency.", "The remaining notes are on the crystal's structure and ground state.", "Its volume ends 15% smaller than in the measured structure from which it began, which is beyond the usual error.", "An atom of Mn has a shortest bond of 1.94 Å, against 2.19 in the starting structure. So it may have ended in a lower spin state than the real crystal's, and then the structure, moments and gap aren't the real one's."]}, "run_times": {"this_calculation": ["r²SCAN relaxation in a fixed cell for the elastic constants, 4 runs (16 atoms, 10×10×10 k-mesh, spin-polarised): from 38 s (5 steps) to 82 s (6 steps) on 16 vCPUs, summing to 4.5 min.", "r²SCAN relaxation in a fixed cell for the elastic constants, 2 runs (16 atoms, 10×10×10 k-mesh, spin-polarised): 4.1 min (4 steps) and 6.9 min (5 steps) on 16 vCPUs.", "r²SCAN relaxation in a fixed cell for the elastic constants, with its SCF unconverged, 8 runs (16 atoms, 10×10×10 k-mesh, spin-polarised): from 4.2 min to 17 min (2 steps) on 16 vCPUs, summing to 74 min.", "Together these used 24 vCPU-hours."]}}